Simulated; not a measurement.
{"formula": "C2H10ClFeN6O3S2", "space_group": "P-1", "property": "orbital make-up of the electronic states", "method": {"name": "r²SCAN+rVV10, with Löwdin's projections of the states", "program": "our DFT code", "known_error": "In our tests on 61 crystals, our DFT code and VASP agreed within 0.05 eV on a centre and 1 point on a share nine times in ten, but another choice of orbitals often changes a share by 10 to 60% of itself, and typically moves a centre by 0.1 eV, or by 0.3 for an early metal's d and 0.7 for a metal's p."}, "notes": ["Our DFT code projects the states on free atoms' orbitals, made orthogonal by Löwdin's method, and our own script averages over energy, so counts and shares are approximate.", "A shell's centre is the mean energy of the middle 80% of its filled states, over all its element's atoms, and its marks are the means around their 10% and 90% points. Its count includes its share of the bonds, so a formally empty shell has one too.", "Energies are from the valence-band top, and states are counted down to −12 eV. A shell may have gaps between its marks, so its centre is a mean and needn't be a level. Weight in a distant band can pull a mark far out, and the centre too.", "The shares of the highest filled and the lowest empty state are means over any states that are degenerate with them. Those within 0.3 eV can differ, since a flatter band nearby can outweigh that state.", "The rest of the states lies in shells that aren't named, such as most elements' outer s, or in no orbital, as between the atoms. Most metals' empty p shells aren't projected on, so their neighbours' counts and shares take in part of that weight.", "The remaining notes are on the crystal's structure and ground state.", "Without a U, the gap in r²SCAN+rVV10 of a compound with moments on an open d shell can be several times too narrow.", "r²SCAN+rVV10 can choose the wrong magnetic order, or give one to a crystal that really has none."], "caution": "Some of these results are doubtful; see the notes after them.", "structure": {"cell": {"a": 6.126, "b": 7.701, "c": 13.456, "alpha": 105.08, "beta": 91.32, "gamma": 108.6}, "sites": [["Fe", "2i", 0.1265, 0.2077, 0.3523], ["C", "2i", 0.0571, 0.1703, 0.1193], ["C", "2i", 0.0927, 0.6085, 0.3445], ["O", "2i", 0.2624, 0.0367, 0.4925], ["O", "2i", 0.2983, 0.6814, 0.995], ["O", "2i", 0.3622, 0.9134, 0.6711], ["N", "2i", 0.1386, 0.3224, 0.0852], ["N", "2i", 0.1254, 0.4281, 0.6359], ["N", "2i", 0.1609, 0.8544, 0.6648], ["N", "2i", 0.1715, 0.7049, 0.2772], ["N", "2i", 0.1635, 0.9375, 0.9052], ["N", "2i", 0.2368, 0.1187, 0.4341], ["H", "2i", -0.031, 0.6441, 0.9595], ["H", "2i", 0.0678, 0.7545, 0.2405], ["H", "2i", 0.1789, 0.4901, 0.5789], ["H", "2i", 0.2403, 0.3961, 0.6776], ["H", "2i", 0.2235, 0.0569, 0.881], ["H", "2i", 0.3026, 0.4129, 0.1109], ["H", "2i", 0.2721, 0.8928, 0.9426], ["H", "2i", 0.3354, 0.7231, 0.2586], ["H", "2i", 0.3216, 0.5793, 0.9404], ["H", "2i", 0.4031, 0.6959, 0.0544], ["S", "2i", 0.2485, 0.114, 0.1931], ["S", "2i", 0.2848, 0.5367, 0.4086], ["Cl", "2i", 0.3545, 0.3281, 0.8293]], "relaxed_in": "r²SCAN+rVV10", "starting_structure": "a calculated one from the Materials Cloud three-dimensional crystals database, as copied in the data set Massive Atomic Diversity"}, "values": {"filled_shells": {"Fe 3d": {"electrons_per_atom": 6.4, "centre_eV": -1.93, "lower_mark_eV": -5.4, "upper_mark_eV": -0.3}, "C 2p": {"electrons_per_atom": 1.9, "centre_eV": -6.49, "lower_mark_eV": -9.7, "upper_mark_eV": -4.7}, "O 2p": {"electrons_per_atom": 4.3, "centre_eV": -5.64, "lower_mark_eV": -8.2, "upper_mark_eV": -1.3}, "N 2p": {"electrons_per_atom": 3.7, "centre_eV": -6.29, "lower_mark_eV": -9.9, "upper_mark_eV": -1.5}, "H 1s": {"electrons_per_atom": 0.5, "centre_eV": -8.35, "lower_mark_eV": -10.7, "upper_mark_eV": -5.2}, "S 3p": {"electrons_per_atom": 4.4, "centre_eV": -2.29, "lower_mark_eV": -5.5, "upper_mark_eV": -0.3}, "Cl 3p": {"electrons_per_atom": 5.6, "centre_eV": -2.11, "lower_mark_eV": -2.7, "upper_mark_eV": -1.8}}, "shares_within_0.3_eV_of_the_valence_band_top_percent": {"S 3p": 32, "Fe 3d": 26, "N 2p": 18, "O 2p": 17, "C 2p": 1, "the rest": 5}, "shares_within_0.3_eV_of_the_conduction_band_bottom_percent": {"Fe 3d": 40, "N 2p": 27, "O 2p": 16, "S 3p": 9, "C 2p": 2, "the rest": 5}, "shares_of_the_highest_filled_state_percent": {"S 3p": 37, "Fe 3d": 21, "N 2p": 20, "O 2p": 17, "the rest": 4}, "shares_of_the_lowest_empty_state_percent": {"Fe 3d": 66, "S 3p": 12, "N 2p": 10, "O 2p": 4, "C 2p": 1, "the rest": 7}}, "ground_state": {"method": "r²SCAN+rVV10", "program": "our DFT code", "energy_above_hull_meV_per_atom": 240, "magnetic_order": "antiferromagnetic"}, "notes_on_the_results": {"notes": ["What a shell has below the lowest energy that is counted, as in the 2s bands of N, O and F, is left out, so its count can be short. That limit may run through a band here, so the marks and centres of H 1s may depend on it."]}, "run_times": {"this_property": ["Our DFT code, r²SCAN+rVV10 single point with density of states (100 atoms, 36 k-points, 200-point k-mesh for the density of states, spin-polarised): 13 min on 16 vCPUs (Intel Xeon)."]}}